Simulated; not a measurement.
{"formula": "Sm5Ir2O12", "space_group": "C2/m", "property": "magnetic ground state among collinear orders", "method": {"name": "r²SCAN", "program": "our DFT code", "known_error": "On insulators without a U in our tests, it told rightly whether a magnet has a net moment or is an antiferromagnet in 124 of 135, missed measured ordered moments by 0.4 μB on average, and gave an order to 9 of 22 that really have none. Its competing phases and elements may have used any of our builds. Put on one zero, their energies agreed within 0.13 meV per atom in nine of ten, but about one magnetic run in fifty ended in another state."}, "notes": ["The moments are spins alone, and a site's is that within a sphere whose radius is about 0.4 of its atom's shortest bond. That holds only a third to three quarters of a 4d or 5d ion's spin.", "A label such as O2 counts that element's sites, in the structure's order.", "The values with spin–orbit coupling rest on a further run, with no atom moved and the spins started along c. All the others leave it out. That run, and the one without it on the same k-points, are VASP's in r²SCAN, since our DFT code can't add it with our PAW files that hold 4f electrons in the core. VASP's hold them there too.", "Sm is calculated as trivalent, with its 4f electrons held in the core, so their moment and levels are left out. Its PAW file is pslibrary's, regenerated with an added f projector that was set by agreement with VASP.", "Sm's empty 4f level may really lie below the conduction band, and narrow the gap.", "The ground state's values with spin–orbit coupling are our DFT code's without it, plus the changes that VASP finds in r²SCAN, since our DFT code can't add it with our PAW files that hold 4f electrons in the core.", "The magnetic orders were compared without spin–orbit coupling, which is strong on Ir, and can change which is lowest."], "caution": "Some of these results are doubtful; see the notes after them.", "structure": {"cell": {"a": 12.541, "b": 6.062, "c": 7.366, "beta": 107.07}, "sites": [["Sm", "2a", 0, 0, 0], ["Sm", "4i", 0.3025, 0, 0.1403], ["Sm", "4i", 0.306, 0, 0.6669], ["Ir", "4h", 0, 0.2472, 0.5], ["O", "4i", -0.0002, 0, 0.326], ["O", "4i", 0.4996, 0, 0.6786], ["O", "8j", 0.1526, 0.249, 0.0752], ["O", "8j", 0.1628, 0.2642, 0.5819]], "relaxed_in": "r²SCAN", "starting_structure": "a calculated one from the Alexandria database"}, "values": {"magnetic_order_without_4f_moments": "antiferromagnetic", "kind_of_order_is_decided_in_this_method": true, "net_moment_without_4f_moments_μB_per_formula_unit": 0.0, "site_moments_without_4f_moments_μB": {"Ir": [0.61, -0.61], "O2": [0.08, -0.08], "O4": [0.12, -0.12]}, "with_spin_orbit": {"sizes_of_spin_moments_without_4f_moments_μB": {"Ir": 0.48}}, "without_it_on_the_same_k_points": {"sizes_of_spin_moments_without_4f_moments_μB": {"Ir": 0.62}}, "list_of_orders": [{"order": "the ground state's order (spins opposed in all of the Ir–Ir pairs at 2.98 Å, none at 3.06 Å, half at 6.28 Å and none at 7.38 Å)", "energy_meV_per_magnetic_atom": -11.4}, {"order": "spins opposed in all of the Ir–Ir pairs at 2.98 Å, none at 3.06 Å, half at 6.28 Å and all at 7.38 Å", "energy_meV_per_magnetic_atom": -11.3}, {"order": "spins opposed in none of the Ir–Ir pairs at 2.98 Å, none at 3.06 Å, all at 6.28 Å and all at 7.38 Å", "energy_meV_per_magnetic_atom": -0.7}, {"order": "spins opposed in none of the Ir–Ir pairs at 2.98 Å, none at 3.06 Å, all at 6.28 Å and none at 7.38 Å", "energy_meV_per_magnetic_atom": -0.6}, {"order": "parallel spins", "energy_meV_per_magnetic_atom": 0}]}, "ground_state": {"method": "r²SCAN", "program": "our DFT code", "energy_above_hull_meV_per_atom": 0}, "notes_on_the_results": {"notes": ["By their coarse meshes of k-points, the list's energies can be several meV off.", "Spins are opposed in all of the Ir–Ir pairs at 3.00 Å and in none at 3.06 Å. The spins form (110) layers 2.7 Å apart, two up and two down.", "This is the lowest state found from 13 collinear starts. The list's distances and energies, per Ir, are from rougher runs with fewer k-points, on the structure relaxed from parallel spins. With the two compared states relaxed and with the full k-points, this state lies 15.7 meV per Ir below parallel spins. The list leaves out further states, from +0.9 up.", "The ground state's band edges weren't searched for again with spin–orbit coupling, so its gap with that may be too wide.", "Without a U, the gap in r²SCAN of a compound with moments on an open d shell can be several times too narrow."]}}